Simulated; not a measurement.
{"formula": "TaVGaC", "space_group": "P-3m1", "property": "optical response and colour of a metal", "method": {"name": "r²SCAN", "program": "dft", "known_error": "In our tests on 21 metals, its reflectance near 633 nm missed the measured one by 4 percentage points in the median, but by 19 to 28 in copper, TiN and AuAl₂, and in an earlier test by 38 in VN."}, "notes": ["The spectrum is that of independent particles, without local fields or spin–orbit coupling. The free electrons' damping isn't calculated, but taken as 0.1 eV. The transitions between bands are smeared by 0.1 eV, and their lifetimes, which would smooth peaks and dips, are left out.", "A reflectance is a flat surface's at normal incidence, and the colour is that of its mirror reflection in daylight. They and ε are means over polarisations. The film is free-standing and has that mean ε, and the sunlight is AM1.5G. The sphere is far smaller than the wavelength, and a value for a range is a mean over photon energy.", "The lowest plasmon is taken as the first energy at which ε₁ rises through zero with an ε₂ under 2, or under 5 if that zero is sharp. The strongest peak of energy loss can lie far higher. Over 8 eV ε₁ often grazes zero, so the plasmon can be many eV wide, and another zero could have counted. Its energy hasn't been tested against measurement."], "values": {"unscreened_plasma_energy_of_free_electrons_eV": 3.99, "least_unscreened_plasma_energy_over_polarisations_eV": 2.31, "polarisation_of_plasmon_and_onset": "across c", "lowest_plasmon_eV": 20.53, "interband_onset_eV": null, "reflectance_percent": {"450 nm": 49, "550 nm": 46, "633 nm": 49, "650 nm": 49}, "permittivity_at_633_nm": {"ε1": 6.0, "ε2": 20}, "interband_ε2": {"0.5 eV": 43, "0.75 eV": 23, "1 eV": 28, "1.25 eV": 27, "1.5 eV": 23, "2 eV": 19, "3 eV": 16, "5 eV": 11}, "colour_CIELAB": {"L*": 75, "a*": 2, "b*": -1, "C*": 3}, "sunlight_absorbed_by_an_opaque_piece_percent": 47, "daylight_through_a_10_nm_film_percent": 25, "width_of_hyperbolic_range_eV": 0.0, "absorption_of_a_small_sphere_in_water_um2_per_um3": {"400 to 700 nm": 12, "700 to 1350 nm": 5.3}, "mean_interband_ε2_from_800_to_2500_nm": 27}, "structure": {"cell": {"a": 3.032, "c": 13.127}, "sites": [["Ta", "2d", "1/3", "2/3", 0.0962], ["V", "2d", "1/3", "2/3", 0.4201], ["Ga", "2d", "1/3", "2/3", 0.7355], ["C", "1a", 0, 0, 0], ["C", "1b", 0, 0, 0.5]], "relaxed_in": "r²SCAN", "starting_structure": "a calculated one from the Open Quantum Materials Database"}, "ground_state": {"method": "r²SCAN", "program": "dft", "energy_above_hull_meV_per_atom": 27, "magnetic_order": "none"}, "notes_on_the_results": {"notes": ["The free electrons' plasma energy is 3.99 eV (4.6 across c and 2.3 along c). The plasmon is given for light polarised across c, where the crystal conducts best. That polarisation's ε₁ first rises through zero at 0.96 eV, but with an ε₂ of 29 that is too damped to count as a plasmon. The lowest zero that is sharp, or has little loss, is the plasmon at 20.53 eV.", "Up to 8 eV, the mean ε₂ of the transitions between bands has a local peak of 17 at 5.6 eV. For light polarised across c, the ε₂ of the transitions between bands is already over 1 at 0.3 eV, the lowest energy that is looked at, so no onset is given. A clear window, in which it stays under 1 just above the plasmon, is looked for only where the plasmon lies under 5 eV.", "At 633 nm, depending on the polarisation, it reflects 47% across c and 54% along c, a contrast of 7 points.", "Between 0.5 and 5 eV, a small sphere of it in water absorbs with its most prominent peak at 4.60 eV, where its cross-section for each volume is 40 μm² per μm³ and ε is 0.75 + 9.9i for the polarisation that absorbs most. The sphere's plasmon needs ε₁ near −3.5 and a small ε₂.", "From 0.3 eV, the lowest energy that is looked at, to 0.96 eV, ε₁ is negative for one polarisation and positive for another, and that is the widest of several such stretches. But to count as hyperbolic it has to be larger in size than ε₂ in both, and no such range is 0.05 eV wide. Within that stretch it comes nearest at 0.77 eV, where ε is −12 + 26i across c and 13 + 27i along c."]}, "run_times": {"this_property": ["r²SCAN single point with independent-particle optics (8 atoms, 784 k-points, 98 bands, k·p interpolation between the k-points): 93 s on 4 vCPUs (Intel Xeon)."]}}